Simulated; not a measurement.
{"formula": "KCuPO4·H2O", "space_group": "P2_1/c", "property": "band gap", "method": {"name": "HSE06, without phonons or spin–orbit coupling", "program": "dft", "known_error": "In our tests on nine magnetic oxides of copper, HSE06's gap was always wider than the measured one, by 1.4 eV on average."}, "notes": ["Excitations within a partly filled d shell can absorb light far below this gap.", "Coordinates of k are in the reciprocal axes of the conventional cell.", "The remaining notes are on the crystal's structure and ground state.", "r²SCAN can choose the wrong magnetic order, or give one to a crystal that really has none."], "values": {"band_gap_eV": 4.05, "gap_type": "direct", "valence_top_at": "zone-boundary point k = (0, 0.5, 0)", "conduction_bottom_at": "zone-boundary point k = (0, 0.5, 0)", "least_direct_gap_eV": 4.05, "sizes_of_the_largest_moments_within_atomic_spheres_μB": {"Cu": 0.75}}, "structure": {"cell": {"a": 10.505, "b": 6.789, "c": 6.698, "beta": 93.41}, "sites": [["K", "4e", 0.1817, 0.0759, 0.456], ["Cu", "4e", 0.4933, 0.206, 0.7209], ["H", "4e", 0.0888, 0.6213, 0.3353], ["H", "4e", 0.1021, 0.719, 0.6679], ["P", "4e", 0.3229, 0.53, 0.4945], ["O", "4e", 0.0486, 0.6727, 0.2109], ["O", "4e", 0.1869, 0.5273, 0.5556], ["O", "4e", 0.3368, 0.1208, 0.8244], ["O", "4e", 0.3646, 0.74, 0.437], ["O", "4e", 0.4182, 0.0328, 0.1763]], "relaxed_in": "r²SCAN", "starting_structure": "a measured one from the Crystallography Open Database"}, "ground_state": {"method": "r²SCAN", "program": "dft", "energy_above_hull_meV_per_atom": 1, "band_gap_eV": 1.74, "magnetic_order": "antiferromagnetic"}, "notes_on_the_results": {"notes": ["The conduction bands are as low at the zone-boundary point k = (0.5, 0.5, 0), to within 0.01 eV."]}, "run_times": {"this_property": ["HSE06 single point with band energies (40 atoms, 18 k-points, bands at 6 k-points, spin-polarised): 2.5 min on 16 vCPUs (AMD EPYC)."]}}